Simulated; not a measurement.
{"series": "Responses to fields and strains: Wurtzites with 4 Be on cation sites and 4 O on anion sites, in a cell of 48 formula units, stress-free", "what_changes": "the host", "about": "These values are gathered from the members' own records, and the series may have further members that aren't given here. A pair of members is compared in the methods that have both. The methods disagree on it if two put it in opposite orders, each by more than any stated margin, and it's otherwise too close to tell if one is within that margin. Signs are counted likewise. A percentage is null where the mean size is within the margin. Agreement between methods doesn't show that they're right.", "quantities": [{"quantity": "the wurtzite phase's static permittivity along c", "methods_and_checks": [{"for": ["AlN", "Al0.75Sc0.25N", "Al0.67Sc0.33N"], "about": "DFT, for one domain at 0 K, from structures that the learned potential PET-MAD proposed. Each functional has its own relaxations. Against measurements, the static permittivity of stress-free cells in r²SCAN+rVV10 had errors of −35 to +15% (9 values) in AlN and its alloys."}, {"for": ["GaN"], "about": "DFT, for one domain at 0 K, from structures that the learned potential PET-MAD proposed. Each functional has its own relaxations. Against measurements, the static permittivity of stress-free cells in r²SCAN+rVV10 had errors of +0 to +1% (2 values) in GaN."}], "members": [{"member": "AlN", "r²SCAN+rVV10": 9.16, "r²SCAN": 9.13, "PBEsol": 9.9, "LDA": 9.73, "HSE06": 9.09}, {"member": "GaN", "r²SCAN+rVV10": 11.13, "r²SCAN": 11.12, "PBEsol": 11.66, "LDA": 11.06, "HSE06": 10.37}, {"member": "Al0.75Sc0.25N", "r²SCAN+rVV10": 12.03, "r²SCAN": 12.0, "PBEsol": 12.93, "LDA": 12.78, "HSE06": 11.87}, {"member": "Al0.67Sc0.33N", "r²SCAN+rVV10": 14.39, "r²SCAN": 14.2, "PBEsol": 16.01, "LDA": 18.65, "HSE06": 14.05}], "agreement": {"margin": 0.05, "all methods": {"on_each_member's_sign": {"agree": 4, "disagree": 0}, "on_each_pair's_order": {"agree": 6, "disagree": 0}}, "r²SCAN against r²SCAN+rVV10": {"on_each_member's_sign": {"agree": 4, "disagree": 0}, "on_each_pair's_order": {"agree": 6, "disagree": 0}, "mean_difference": -0.065, "mean_absolute_difference_as_percent_of_the_mean_size": 0.6, "mean_absolute_difference_in_changes_between_members_as_percent_of_their_mean_size": 3.3}, "PBEsol against r²SCAN+rVV10": {"on_each_member's_sign": {"agree": 4, "disagree": 0}, "on_each_pair's_order": {"agree": 6, "disagree": 0}, "mean_difference": 0.948, "mean_absolute_difference_as_percent_of_the_mean_size": 8.1, "mean_absolute_difference_in_changes_between_members_as_percent_of_their_mean_size": 20.7}, "LDA against r²SCAN+rVV10": {"on_each_member's_sign": {"agree": 4, "disagree": 0}, "on_each_pair's_order": {"agree": 6, "disagree": 0}, "mean_difference": 1.38, "mean_absolute_difference_as_percent_of_the_mean_size": 12.1, "mean_absolute_difference_in_changes_between_members_as_percent_of_their_mean_size": 79.4}, "HSE06 against r²SCAN+rVV10": {"on_each_member's_sign": {"agree": 4, "disagree": 0}, "on_each_pair's_order": {"agree": 6, "disagree": 0}, "mean_difference": -0.333, "mean_absolute_difference_as_percent_of_the_mean_size": 2.8, "mean_absolute_difference_in_changes_between_members_as_percent_of_their_mean_size": 13.6}}}, {"quantity": "the wurtzite phase's e33, in C/m²", "methods_and_checks": [{"for": ["AlN", "Al0.75Sc0.25N", "Al0.67Sc0.33N"], "about": "DFT, for one domain at 0 K, from structures that the learned potential PET-MAD proposed. Each functional has its own relaxations. Against measurements, the constants e of stress-free cells in r²SCAN+rVV10 had errors of −13 to +24% (14 values) in AlN and its alloys."}, {"for": ["GaN"], "about": "DFT, for one domain at 0 K, from structures that the learned potential PET-MAD proposed. Each functional has its own relaxations. This quantity wasn't checked against measurements in GaN."}], "members": [{"member": "AlN", "r²SCAN+rVV10": 1.6, "r²SCAN": 1.54, "PBEsol": 1.71, "LDA": 1.81, "HSE06": 1.61}, {"member": "GaN", "r²SCAN+rVV10": 0.95, "r²SCAN": 0.97, "PBEsol": 0.79, "LDA": 0.83, "HSE06": 1.0}, {"member": "Al0.75Sc0.25N", "r²SCAN+rVV10": 2.35, "r²SCAN": 2.26, "PBEsol": 2.51, "LDA": 2.68, "HSE06": 2.35}, {"member": "Al0.67Sc0.33N", "r²SCAN+rVV10": 2.55, "r²SCAN": 2.42, "PBEsol": 2.76, "LDA": 3.91, "HSE06": 2.51}], "agreement": {"margin": 0.015, "all methods": {"on_each_member's_sign": {"agree": 4, "disagree": 0}, "on_each_pair's_order": {"agree": 6, "disagree": 0}}, "r²SCAN against r²SCAN+rVV10": {"on_each_member's_sign": {"agree": 4, "disagree": 0}, "on_each_pair's_order": {"agree": 6, "disagree": 0}, "mean_difference": -0.065, "mean_absolute_difference_as_percent_of_the_mean_size": 4.0, "mean_absolute_difference_in_changes_between_members_as_percent_of_their_mean_size": 8.6}, "PBEsol against r²SCAN+rVV10": {"on_each_member's_sign": {"agree": 4, "disagree": 0}, "on_each_pair's_order": {"agree": 6, "disagree": 0}, "mean_difference": 0.08, "mean_absolute_difference_as_percent_of_the_mean_size": 8.6, "mean_absolute_difference_in_changes_between_members_as_percent_of_their_mean_size": 20.9}, "LDA against r²SCAN+rVV10": {"on_each_member's_sign": {"agree": 4, "disagree": 0}, "on_each_pair's_order": {"agree": 6, "disagree": 0}, "mean_difference": 0.445, "mean_absolute_difference_as_percent_of_the_mean_size": 27.1, "mean_absolute_difference_in_changes_between_members_as_percent_of_their_mean_size": 82.2}, "HSE06 against r²SCAN+rVV10": {"on_each_member's_sign": {"agree": 4, "disagree": 0}, "on_each_pair's_order": {"agree": 6, "disagree": 0}, "mean_difference": 0.005, "mean_absolute_difference_as_percent_of_the_mean_size": 1.3, "mean_absolute_difference_in_changes_between_members_as_percent_of_their_mean_size": 5.0}}}, {"quantity": "the wurtzite phase's d33 with its plane clamped, in pm/V", "methods_and_checks": [{"for": ["AlN", "Al0.75Sc0.25N", "Al0.67Sc0.33N"], "about": "DFT, for one domain at 0 K, from structures that the learned potential PET-MAD proposed. Each functional has its own relaxations. Against measurements, the constants d of stress-free cells in r²SCAN+rVV10 had errors of −22 to +28% (9 values) in AlN and its alloys."}, {"for": ["GaN"], "about": "DFT, for one domain at 0 K, from structures that the learned potential PET-MAD proposed. Each functional has its own relaxations. This quantity wasn't checked against measurements in GaN."}], "members": [{"member": "AlN", "r²SCAN+rVV10": 4.28, "r²SCAN": 4.12, "PBEsol": 5.02, "LDA": 5.07, "HSE06": 4.34}, {"member": "GaN", "r²SCAN+rVV10": 2.41, "r²SCAN": 2.51, "PBEsol": 2.11, "LDA": 2.07, "HSE06": 2.58}, {"member": "Al0.75Sc0.25N", "r²SCAN+rVV10": 10.14, "r²SCAN": 9.6, "PBEsol": 12.18, "LDA": 12.86, "HSE06": 10.15}, {"member": "Al0.67Sc0.33N", "note": "Its own record lists a doubt. The wurtzite phase's softest strain has a modulus of 71 GPa in r²SCAN+rVV10, 73 GPa in r²SCAN, 64 GPa in PBEsol, 39 GPa in LDA and 74 GPa in HSE06, so the constants d that involve it are uncertain.", "r²SCAN+rVV10": 13.19, "r²SCAN": 12.17, "PBEsol": 16.86, "LDA": 32.48, "HSE06": 12.83}], "agreement": {"margin": 0.05, "all methods": {"on_each_member's_sign": {"agree": 4, "disagree": 0}, "on_each_pair's_order": {"agree": 6, "disagree": 0}}, "r²SCAN against r²SCAN+rVV10": {"on_each_member's_sign": {"agree": 4, "disagree": 0}, "on_each_pair's_order": {"agree": 6, "disagree": 0}, "mean_difference": -0.405, "mean_absolute_difference_as_percent_of_the_mean_size": 6.1, "mean_absolute_difference_in_changes_between_members_as_percent_of_their_mean_size": 9.8}, "PBEsol against r²SCAN+rVV10": {"on_each_member's_sign": {"agree": 4, "disagree": 0}, "on_each_pair's_order": {"agree": 6, "disagree": 0}, "mean_difference": 1.54, "mean_absolute_difference_as_percent_of_the_mean_size": 22.5, "mean_absolute_difference_in_changes_between_members_as_percent_of_their_mean_size": 34.6}, "LDA against r²SCAN+rVV10": {"on_each_member's_sign": {"agree": 4, "disagree": 0}, "on_each_pair's_order": {"agree": 6, "disagree": 0}, "mean_difference": 5.61, "mean_absolute_difference_as_percent_of_the_mean_size": 77.1, "mean_absolute_difference_in_changes_between_members_as_percent_of_their_mean_size": 159.2}, "HSE06 against r²SCAN+rVV10": {"on_each_member's_sign": {"agree": 4, "disagree": 0}, "on_each_pair's_order": {"agree": 6, "disagree": 0}, "mean_difference": -0.03, "mean_absolute_difference_as_percent_of_the_mean_size": 2.0, "mean_absolute_difference_in_changes_between_members_as_percent_of_their_mean_size": 4.3}}}, {"quantity": "the wurtzite phase's thickness coupling kt², in %", "methods_and_checks": [{"for": ["AlN", "Al0.75Sc0.25N", "Al0.67Sc0.33N"], "about": "DFT, for one domain at 0 K, from structures that the learned potential PET-MAD proposed. Each functional has its own relaxations. Against measurements, the coupling of stress-free cells in r²SCAN+rVV10 had errors of −4 to +94% (7 values) in AlN and its alloys."}, {"for": ["GaN"], "about": "DFT, for one domain at 0 K, from structures that the learned potential PET-MAD proposed. Each functional has its own relaxations. This quantity wasn't checked against measurements in GaN."}], "members": [{"member": "AlN", "r²SCAN+rVV10": 7.8, "r²SCAN": 7.3, "PBEsol": 8.9, "LDA": 9.6, "HSE06": 8.0}, {"member": "GaN", "r²SCAN+rVV10": 2.3, "r²SCAN": 2.4, "PBEsol": 1.6, "LDA": 1.7, "HSE06": 2.7}, {"member": "Al0.75Sc0.25N", "r²SCAN+rVV10": 18.3, "r²SCAN": 17.0, "PBEsol": 21.1, "LDA": 23.3, "HSE06": 18.5}, {"member": "Al0.67Sc0.33N", "r²SCAN+rVV10": 20.9, "r²SCAN": 19.0, "PBEsol": 24.7, "LDA": 43.4, "HSE06": 20.5}], "agreement": {"margin": 0.15, "all methods": {"on_each_member's_sign": {"agree": 4, "disagree": 0}, "on_each_pair's_order": {"agree": 6, "disagree": 0}}, "r²SCAN against r²SCAN+rVV10": {"on_each_member's_sign": {"agree": 4, "disagree": 0}, "on_each_pair's_order": {"agree": 6, "disagree": 0}, "mean_difference": -0.9, "mean_absolute_difference_as_percent_of_the_mean_size": 7.7, "mean_absolute_difference_in_changes_between_members_as_percent_of_their_mean_size": 10.3}, "PBEsol against r²SCAN+rVV10": {"on_each_member's_sign": {"agree": 4, "disagree": 0}, "on_each_pair's_order": {"agree": 6, "disagree": 0}, "mean_difference": 1.75, "mean_absolute_difference_as_percent_of_the_mean_size": 17.0, "mean_absolute_difference_in_changes_between_members_as_percent_of_their_mean_size": 22.9}, "LDA against r²SCAN+rVV10": {"on_each_member's_sign": {"agree": 4, "disagree": 0}, "on_each_pair's_order": {"agree": 6, "disagree": 0}, "mean_difference": 7.17, "mean_absolute_difference_as_percent_of_the_mean_size": 60.6, "mean_absolute_difference_in_changes_between_members_as_percent_of_their_mean_size": 109.4}, "HSE06 against r²SCAN+rVV10": {"on_each_member's_sign": {"agree": 4, "disagree": 0}, "on_each_pair's_order": {"agree": 6, "disagree": 0}, "mean_difference": 0.1, "mean_absolute_difference_as_percent_of_the_mean_size": 2.4, "mean_absolute_difference_in_changes_between_members_as_percent_of_their_mean_size": 3.6}}}, {"quantity": "the wurtzite phase's C33, in GPa", "methods_and_checks": [{"for": ["AlN", "Al0.75Sc0.25N", "Al0.67Sc0.33N"], "about": "DFT, for one domain at 0 K, from structures that the learned potential PET-MAD proposed. Each functional has its own relaxations. Against measurements, the stiffness of stress-free cells in r²SCAN+rVV10 had errors of −16 to +14% (19 values) in AlN and its alloys."}, {"for": ["GaN"], "about": "DFT, for one domain at 0 K, from structures that the learned potential PET-MAD proposed. Each functional has its own relaxations. Against measurements, the stiffness of stress-free cells in r²SCAN+rVV10 had errors of −2 to +5% (5 values) in GaN."}], "members": [{"member": "AlN", "r²SCAN+rVV10": 373.0, "r²SCAN": 373.0, "PBEsol": 342.0, "LDA": 356.0, "HSE06": 370.0}, {"member": "GaN", "r²SCAN+rVV10": 393.0, "r²SCAN": 386.0, "PBEsol": 372.0, "LDA": 398.0, "HSE06": 387.0}, {"member": "Al0.75Sc0.25N", "r²SCAN+rVV10": 232.0, "r²SCAN": 235.0, "PBEsol": 206.0, "LDA": 208.0, "HSE06": 231.0}, {"member": "Al0.67Sc0.33N", "r²SCAN+rVV10": 193.0, "r²SCAN": 199.0, "PBEsol": 164.0, "LDA": 120.0, "HSE06": 195.0}], "agreement": {"margin": 1.5, "all methods": {"on_each_member's_sign": {"agree": 4, "disagree": 0}, "on_each_pair's_order": {"agree": 6, "disagree": 0}}, "r²SCAN against r²SCAN+rVV10": {"on_each_member's_sign": {"agree": 4, "disagree": 0}, "on_each_pair's_order": {"agree": 6, "disagree": 0}, "mean_difference": 0.5, "mean_absolute_difference_as_percent_of_the_mean_size": 1.3, "mean_absolute_difference_in_changes_between_members_as_percent_of_their_mean_size": 5.7}, "PBEsol against r²SCAN+rVV10": {"on_each_member's_sign": {"agree": 4, "disagree": 0}, "on_each_pair's_order": {"agree": 6, "disagree": 0}, "mean_difference": -26.8, "mean_absolute_difference_as_percent_of_the_mean_size": 9.0, "mean_absolute_difference_in_changes_between_members_as_percent_of_their_mean_size": 4.5}, "LDA against r²SCAN+rVV10": {"on_each_member's_sign": {"agree": 4, "disagree": 0}, "on_each_pair's_order": {"agree": 6, "disagree": 0}, "mean_difference": -27.2, "mean_absolute_difference_as_percent_of_the_mean_size": 10.0, "mean_absolute_difference_in_changes_between_members_as_percent_of_their_mean_size": 32.5}, "HSE06 against r²SCAN+rVV10": {"on_each_member's_sign": {"agree": 4, "disagree": 0}, "on_each_pair's_order": {"agree": 6, "disagree": 0}, "mean_difference": -2.0, "mean_absolute_difference_as_percent_of_the_mean_size": 1.0, "mean_absolute_difference_in_changes_between_members_as_percent_of_their_mean_size": 3.5}}}]}